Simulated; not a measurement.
{"formula": "ZrPd4Au3", "space_group": "I4/mmm", "property": "electric field gradients and quadrupole couplings", "method": {"name": "r²SCAN", "program": "our DFT code", "known_error": "These runs use's own PAW data, which differ from the ground state's."}, "notes": ["The gradients are for atoms at rest. Vzz is the tensor's principal value of largest size. A coupling is the size of eQVzz/h, for the isotope's tabulated quadrupole moment Q (Stone, IAEA, INDC(NDS)-0833, 2021). A site's number counts its element's sites in the structure's order.", "Spin–orbit coupling is left out, which can move the gradients at and beside Au. In our tests it moved some heavy elements' by next to nothing, and Bi's in Bi₂Se₃ by over half."], "caution": "Some of these results are doubtful; see the notes after them.", "structure": {"cell": {"a": 4.109, "c": 15.634}, "sites": [["Zr", "2a", 0, 0, 0], ["Pd", "8g", 0, 0.5, 0.1219], ["Au", "2b", 0, 0, 0.5], ["Au", "4e", 0, 0, 0.2539]], "relaxed_in": "r²SCAN", "starting_structure": "a calculated one from the Alexandria database"}, "values": {"sites": {"Zr": {"Vzz_1e21_V_per_m2": -0.11, "asymmetry": 0.0, "isotope": "91Zr", "quadrupole_coupling_size_MHz": 0.482, "highest_NQR_line_MHz": 0.145}, "Pd": {"Vzz_1e21_V_per_m2": -6.33, "asymmetry": 0.03, "isotope": "105Pd", "quadrupole_coupling_size_MHz": 101, "highest_NQR_line_MHz": 30.3}, "Au1": {"Vzz_1e21_V_per_m2": -17.3, "asymmetry": 0.0, "Vzz_axis": "along c", "isotope": "197Au", "quadrupole_coupling_size_MHz": 229, "highest_NQR_line_MHz": 114}, "Au2": {"Vzz_1e21_V_per_m2": -0.59, "asymmetry": 0.0, "Vzz_axis": "along c", "isotope": "197Au", "quadrupole_coupling_size_MHz": 7.8, "highest_NQR_line_MHz": 3.9}}}, "ground_state": {"method": "r²SCAN", "program": "our DFT code", "energy_above_hull_meV_per_atom": 18, "magnetic_order": "none"}, "notes_on_the_results": {"notes": ["By Löwdin's projections in our DFT code, Au1's d orbitals hold 9.59 electrons, and dxy + dx²−y² − (dxz + dyz)/2 − dz² is −0.05, with z along the axis of Vzz; Au2's d orbitals hold 9.76 electrons, and dxy + dx²−y² − (dxz + dyz)/2 − dz² is 0.00, with z along the axis of Vzz. These counts move charge from anions to cations, so they compare only between sites with like neighbours, and to about 0.03 electron. A positive imbalance makes Vzz more positive, but uneven p orbitals, which aren't counted, often outweigh it.", "The gradient at Pd is what is left of large parts that cancel. In our repeats of gradients over 0.3 × 10²¹ V/m² that passed our other checks, our DFT code's and VASP's sizes differed by over a quarter at 3 of 36 sites of Pd.", "The gradient at Au1 and Au2 is less sure than the known error says. Those of linear gold(I) were 11 to 38% too small, and those of square-planar gold(III) up to 1.9 mm/s off, most of all where the measured one is near zero.", "At Zr and Pd, a coarser mesh of k-points may change the gradient by up to a quarter, or by 0.04 × 10²¹ V/m² where it is small."]}, "run_times": {"this_property": ["Our DFT code, r²SCAN single point with electric field gradients (8 atoms, 3,087 k-points): 1.8 min on 4 vCPUs (Intel Xeon).", "Our DFT code, r²SCAN single point with electric field gradients on a coarser k-mesh as a check (8 atoms, 1,600 k-points): 45 s on 4 vCPUs (Intel Xeon).", "Our DFT code, r²SCAN single point (8 atoms, 800 k-points): 24 s on 4 vCPUs (AMD EPYC).", "Together these used 12 vCPU-minutes."]}}